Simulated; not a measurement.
{"formula": "Li2Mg2NiIrSn2", "space_group": "P-4m2", "property": "Mössbauer parameters", "of": {"nucleus": "193Ir"}, "method": {"name": "r²SCAN", "program": "dft", "known_error": "These runs use's own PAW data, which differ from the ground state's."}, "notes": ["Spin–orbit coupling is left out, which can move the gradients at and beside Ir and Sn. In our tests it moved some heavy elements' by next to nothing, and Bi's in Bi₂Se₃ by over half."], "caution": "Some of these results are doubtful; see the notes after them.", "structure": {"cell": {"a": 4.475, "c": 6.311}, "sites": [["Li", "1a", 0, 0, 0], ["Li", "1c", 0.5, 0.5, 0.5], ["Mg", "2g", 0, 0.5, 0.2495], ["Ni", "1b", 0.5, 0.5, 0], ["Ir", "1d", 0, 0, 0.5], ["Sn", "2g", 0, 0.5, 0.7571]], "relaxed_in": "r²SCAN", "starting_structure": "a calculated one from the Open Quantum Materials Database"}, "values": {"sites": {"Ir": {"isomer_shift_mm_per_s": -0.16, "quadrupole_splitting_mm_per_s": 0.05}}}, "ground_state": {"method": "r²SCAN", "program": "dft", "energy_above_hull_meV_per_atom": 4, "magnetic_order": "none"}, "notes_on_the_results": {"notes": ["The parameters are for atoms at rest. Velocities are for the γ ray of 73 keV. The splitting has the sign of eQVzz, for the ground level's tabulated quadrupole moment Q of +751 mb (Stone, IAEA, INDC(NDS)-0833, 2021).", "At Ir, a coarser mesh of k-points changes the quadrupole splitting by 0.03 mm/s.", "So its gradient, in 10²¹ V/m², isn't given as a value: Vzz = +0.34 along c and η = 0.", "By Löwdin's projections in the DFT code, Ir's d orbitals hold 8.53 electrons, and dxy + dx²−y² − (dxz + dyz)/2 − dz² is +0.04, with z along the axis of Vzz. These counts move charge from anions to cations, so they compare only between sites with like neighbours, and to about 0.03 electron. A positive imbalance makes Vzz more positive, but uneven p orbitals, which aren't counted, often outweigh it.", "The isomer shift is against Ir metal, from the density at the nucleus by a straight line that is fitted to the measured shifts of 7 sites. So few sites make the known error itself unsure, and five of them are complex ions, which we calculated in salts of our own choice."]}, "run_times": {"this_property": ["r²SCAN single point with electric field gradients (8 atoms, 2,916 k-points): 54 s on 4 vCPUs (Intel Xeon).", "r²SCAN single point with electric field gradients on a coarser k-mesh as a check (8 atoms, 1,372 k-points): 44 s on 4 vCPUs (Intel Xeon).", "r²SCAN single point (8 atoms, 720 k-points): 16 s on 4 vCPUs (AMD EPYC).", "Together these used 7.6 vCPU-minutes."]}}